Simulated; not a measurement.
{"formula": "Mg3TiRh4", "space_group": "R-3m", "property": "plasma frequency and Fermi velocity", "method": {"name": "r²SCAN", "program": "The DFT code and BoltzTraP2 26.3.1", "known_error": "In our tests on 28 metals, its plasma frequencies missed the measured ones by 13% in the median and were mostly too high, most of all in the magnets Fe and FeSn, at 1.7 and 2.6 times the measured."}, "notes": ["BoltzTraP2 interpolated the bands from 512 irreducible k-points. The sums over the Fermi surface are at 300 K, without spin–orbit coupling. The plasma frequency is Drude's, unscreened. All electrons are taken to have one mean free path λ, which isn't calculated. Correlations that make electrons heavier are left out."], "structure": {"cell": {"a": 4.368, "c": 21.23}, "sites": [["Mg", "3a", 0, 0, 0], ["Mg", "6c", 0, 0, 0.2521], ["Ti", "3b", 0, 0, 0.5], ["Rh", "6c", 0, 0, 0.1273], ["Rh", "6c", 0, 0, 0.3788]], "relaxed_in": "r²SCAN", "starting_structure": "a calculated one from the Alexandria database"}, "values": {"plasma_frequency_eV": 5.2, "rms_fermi_velocity_1e5_m_per_s": 6.11, "resistivity_times_mean_free_path_1e-16_ohm_m2": 11.5, "lowest_plasma_frequency_eV": 4.94, "highest_plasma_frequency_eV": 5.33, "resistivity_times_mean_free_path_along_best_axis_1e-16_ohm_m2": 11.0, "resistivity_times_mean_free_path_along_worst_axis_1e-16_ohm_m2": 12.6}, "ground_state": {"method": "r²SCAN", "program": "dft", "energy_above_hull_meV_per_atom": 3, "magnetic_order": "none"}, "notes_on_the_results": {"notes": ["The plasma frequency is 5.33 eV in the ab plane and 4.94 along c, with a root mean square of 5.20. On their own k-mesh, these sums have 0.41 states per eV and atom at the Fermi level.", "The resistivity times λ is 11.0 × 10⁻¹⁶ Ω m² in the ab plane and 12.6 along c, with a harmonic mean of 11.5."]}, "run_times": {"this_property": ["r²SCAN single point with band energies (8 atoms, 392 k-points, bands at 88 k-points): 12 s on 4 vCPUs (AMD EPYC).", "r²SCAN single point with band energies, 4 runs (8 atoms, 392 k-points): from 7 s (bands at 213 k-points) to 13 s (bands at 512 k-points) on 16 vCPUs (AMD EPYC), summing to 39 s.", "BoltzTraP2, band interpolation and Boltzmann transport, 3 runs (8 atoms, 3 bands): from 5 s (88 irreducible k-points) to 6 s (512 irreducible k-points) on 4 vCPUs (AMD EPYC), summing to 17 s.", "Together these used 12 vCPU-minutes."]}}